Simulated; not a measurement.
{"subject": "3C-SiC with Ge on 1.56% of the Si sites (7.6×10²⁰ cm⁻³)", "series": ["Dopants on 1.56% of the Si sites of 3C-SiC (7.6×10²⁰ cm⁻³)", "Ge on Si in 3C-SiC"], "host": {"name": "3C-SiC", "space_group": "F-43m", "conventional_vectors_ang": {"a": [4.357, 0.0, 0.0], "b": [0.0, 0.0, 4.357], "c": [0.0, -4.357, 0.0]}, "about": "Its lattice was relaxed beforehand in our DFT code, with r²SCAN.", "conduction_edge_at": "X", "valence_edge_at": "Γ"}, "cell": {"about": "One neutral dopant in a periodic cell with the undoped lattice, so the dopants form an ordered array, all of them substitutional, with no pairs, clusters or compensating defects. It doesn't show whether so much can be dissolved, or how much of it would be active in a real sample. In particular, one neutral dopant can't form a negative DX centre by taking another's electron.", "formula": "Si63C64Ge", "nearest_dopants_apart_ang": 12.3, "vectors_ang": [[0.0, 8.713, 8.713], [8.713, 0.0, 8.713], [8.713, 8.713, 0.0]]}, "structure": {"method": "r²SCAN in VASP 6.6.1 (our patched build), on a k-mesh of 3×3×3, through Γ, with our own optimiser. PBEsol first relaxed 6 starts with no symmetry in a cell of 64 atoms: the dopant on its site, with its neighbours moved out or in, with a bond broken in either of two ways, and shaken. r²SCAN then relaxed the lowest few there, each with the symmetry that it nearly had, and the best once more with no symmetry and a bond stretched. The lowest, and up to three others that might be lower at this concentration, were then relaxed in this cell. A form with less symmetry is taken only if it's lower by about 0.03 eV. In r²SCAN, a dopant whose valence differs from the replaced atom's began with a moment, and unless one is given lost it, or was lower without it. A hybrid's own relaxation, which wasn't run, might trap a carrier that this leaves free.", "site": "Si site, beside 4 C", "point_group": "-43m", "keeps_the_site's_symmetry": true, "dopant's_move_ang": 0.0, "bonds_ang": ["C 1.957", "C 1.957", "C 1.957", "C 1.957"], "the_replaced_atom's_bonds_ang": ["C 1.887", "C 1.887", "C 1.887", "C 1.887"], "atoms_near_the_dopant_ang": ["Ge 0.000 0.000 0.000", "C 1.130 -1.130 -1.130", "C 1.130 1.130 1.130", "C -1.130 -1.130 1.130", "C -1.130 1.130 -1.130", "Si 2.188 2.188 0.003", "Si -2.189 -2.189 0.003", "Si 2.188 0.003 2.188", "Si -0.003 -2.189 2.188", "Si -2.189 0.003 -2.189", "Si -0.003 2.188 -2.189", "Si 0.003 2.188 2.188", "Si -2.189 -0.003 2.188", "Si -2.189 2.188 -0.003", "Si 0.003 -2.189 -2.189", "Si 2.188 -0.003 -2.189", "Si 2.188 -2.189 -0.003", "C 3.267 1.089 -1.089", "C -1.089 -3.267 -1.089", "C 3.267 -1.089 1.089", "C 1.089 -3.267 1.089", "C -1.089 -1.089 -3.267", "C 1.089 1.089 -3.267", "C 1.089 -1.089 3.267", "C 1.089 3.267 -1.089", "C -3.267 -1.089 -1.089", "C -1.089 1.089 3.267", "C -1.089 3.267 1.089", "C -3.267 1.089 1.089"]}, "lattice_strain": {"method": "r²SCAN in VASP 6.6.1 (our patched build): the doped cell's stress, less the undoped cell's and corrected for the plane waves' cutoff and the forces left on its atoms, over the host's stiffness. This is the strain that would free the cell, to first order, averaged over the dopant's orientations. It includes the free carriers' own effect. The bands below are at the undoped lattice, and the gap's further change is the undoped host's under this strain, in r²SCAN.", "known_error": "Against measured lattices, for 17 dopants in Si, Ge, diamond, GaAs, GaSb and two oxides, the median error in the strain over the dopants' density was 0.25 Å³, or 9%, with every sign right, which passed our check. In those oxides, Nb's in SrTiO₃ was 1% too large, and Sn's in In₂O₃ 37% too small. It has no layered host.", "mean_linear_strain_percent": 0.078, "linear_strain_over_the_dopants'_density_ang3": 1.03, "gap's_further_change_eV": 0.002}, "bands": {"method": "Each method is a self-consistent run in VASP 6.6.1 (our patched build) on the structure above, with a Gaussian smearing of 0.08 eV and no spin–orbit coupling. Our own script unfolds its orbitals by projecting them on the host's Bloch states. A doped cell's band edge is where most of the weight of the host's edge state has gone, so the dopant's own states may lie in the gap beyond it. Where the dopant splits degenerate states, an edge or valley is the mean of those that fold onto one k-point of the cell. Changes are from the same cell with no dopant, and an edge's own shift is against the mean potential at the cores of the host's atoms beyond the dopant's neighbours. A share on an atom is that of the weight within all the atoms' spheres. Carriers count as free where over half of their orbital (or 35%, if that gives a whole number of them) lies on the host's few states nearest the edge, or nearly all on its nearest dozen, and the edge itself holds some. Two filled orbitals that share one such state evenly count as one. The plane waves reach 430 eV, with the PAW files C_GW, Ge_d_GW and Si_GW.", "known_error": "For 11 isovalent dopants in tetrahedral hosts and In₂O₃, HSE06's change of gap, with the lattice free, always had the measured sign, and a median error of 0.02 eV, or 18% (15 to 34% in the meta-GGAs). It missed our check on the differences between one host's dopants. In our tests on F in ZnO and Al in Si, a cutoff of 620 eV with finer grids moved the meta-GGAs' change of gap, Fermi level and mass by at most 1%. For Al in 54 atoms of Si, a finer k-mesh moved HSE06's by 3%, 1% and under 1%. The array's shape matters. For 147 dopants in two shapes of cell, scaled to one concentration, r²SCAN's change of gap differed by a median of 0.012 eV (28% of it), and for one in ten by over 0.04 eV, or more than its own size.", "HSE06, a screened hybrid": {"k_mesh": "2×2×2, through Γ", "spin": "It was run without spin.", "outcome": "It gives no free carriers.", "undoped_gap_eV": 2.223, "gap_change_eV": 0.004, "conduction_edge": {"shift_eV": 0.01, "weight_kept_percent": 100, "on_the_dopant_percent": 1.2}, "valence_edge": {"shift_eV": 0.005, "weight_kept_percent": 99, "on_the_dopant_percent": 0.7}, "gap_between_the_cell's_filled_and_empty_bands_at_the_k_points_run_eV": 2.228, "conduction_band_at_the_level_that_one_electron_for_each_dopant_would_reach": {"slope_over_the_undoped_band's": 1.0, "at_each_pair_of_k_points": [1.0, 1.0], "with_only_the_seven_nearest_put_down_to_the_array": 1.0, "with_the_array's_own_slowing": 1.0, "weight_kept_percent": 100, "on_the_dopant_percent": 1.2, "mostly_in_its_shell": "p", "on_the_replaced_atom_when_undoped_percent": 1.1}}, "r²SCAN, a meta-GGA": {"k_mesh": "6×6×6, through Γ", "spin": "It was run without spin.", "outcome": "It gives no free carriers.", "undoped_gap_eV": 1.72, "gap_change_eV": 0.004, "conduction_edge": {"shift_eV": 0.01, "weight_kept_percent": 100, "on_the_dopant_percent": 1.2}, "valence_edge": {"shift_eV": 0.006, "weight_kept_percent": 99, "on_the_dopant_percent": 0.7}, "gap_between_the_cell's_filled_and_empty_bands_at_the_k_points_run_eV": 1.724, "conduction_band_at_the_level_that_one_electron_for_each_dopant_would_reach": {"slope_over_the_undoped_band's": 1.0, "at_each_pair_of_k_points": [1.0, 1.0], "with_only_the_seven_nearest_put_down_to_the_array": 1.0, "with_the_array's_own_slowing": 1.0, "weight_kept_percent": 100, "on_the_dopant_percent": 1.2, "mostly_in_its_shell": "p", "on_the_replaced_atom_when_undoped_percent": 1.1}}, "TASK, a meta-GGA made for band gaps": {"k_mesh": "6×6×6, through Γ", "spin": "It was run without spin.", "outcome": "It gives no free carriers.", "undoped_gap_eV": 1.99, "gap_change_eV": 0.005, "conduction_edge": {"shift_eV": 0.012, "weight_kept_percent": 100, "on_the_dopant_percent": 1.2}, "valence_edge": {"shift_eV": 0.007, "weight_kept_percent": 99, "on_the_dopant_percent": 0.7}, "gap_between_the_cell's_filled_and_empty_bands_at_the_k_points_run_eV": 1.995, "conduction_band_at_the_level_that_one_electron_for_each_dopant_would_reach": {"slope_over_the_undoped_band's": 1.0, "at_each_pair_of_k_points": [1.0, 1.0], "with_only_the_seven_nearest_put_down_to_the_array": 1.0, "with_the_array's_own_slowing": 1.0, "weight_kept_percent": 100, "on_the_dopant_percent": 1.2, "mostly_in_its_shell": "p", "on_the_replaced_atom_when_undoped_percent": 1.1}}, "LAK, a meta-GGA made for gaps and bonding": {"k_mesh": "6×6×6, through Γ", "spin": "It was run without spin.", "outcome": "It gives no free carriers.", "undoped_gap_eV": 2.134, "gap_change_eV": 0.003, "conduction_edge": {"shift_eV": 0.01, "weight_kept_percent": 100, "on_the_dopant_percent": 1.2}, "valence_edge": {"shift_eV": 0.007, "weight_kept_percent": 99, "on_the_dopant_percent": 0.7}, "gap_between_the_cell's_filled_and_empty_bands_at_the_k_points_run_eV": 2.137, "conduction_band_at_the_level_that_one_electron_for_each_dopant_would_reach": {"slope_over_the_undoped_band's": 1.0, "at_each_pair_of_k_points": [1.0, 1.0], "with_only_the_seven_nearest_put_down_to_the_array": 1.0, "with_the_array's_own_slowing": 1.0, "weight_kept_percent": 100, "on_the_dopant_percent": 1.2, "mostly_in_its_shell": "p", "on_the_replaced_atom_when_undoped_percent": 1.2}}, "agreement": "The methods agree on the number of free carriers. At the undoped lattice the gap changes by no more than 0.01 eV in HSE06, r²SCAN, TASK and LAK."}, "run_times": ["PBEsol relaxation of a doped cell in VASP, 6 runs (64 atoms): 100 to 294 s each on 8 vCPUs (AMD EPYC).", "r²SCAN relaxation of a doped cell in VASP (64 atoms): 555 s on 8 vCPUs (AMD EPYC).", "r²SCAN relaxation of a doped cell in VASP, 2 runs (64 to 128 atoms): 1,484 to 1,906 s each on 16 vCPUs (AMD EPYC).", "r²SCAN stress of the doped cell in VASP (128 atoms): 1,793 s on 32 vCPUs (AMD EPYC).", "r²SCAN stress of the undoped cell in VASP (128 atoms): 2,043 s on 32 vCPUs (AMD EPYC).", "r²SCAN bands of the doped cell in VASP (128 atoms): 1,147 s on 32 vCPUs (AMD EPYC).", "r²SCAN bands of the undoped cell in VASP (128 atoms): 994 s on 32 vCPUs (Intel Xeon).", "TASK bands of the doped cell in VASP (128 atoms): 2,168 s on 32 vCPUs (AMD EPYC).", "TASK bands of the undoped cell in VASP (128 atoms): 1,494 s on 32 vCPUs (AMD EPYC).", "LAK bands of the doped cell in VASP (128 atoms): 1,280 s on 32 vCPUs (Intel Xeon).", "LAK bands of the undoped cell in VASP (128 atoms): 1,757 s on 32 vCPUs (AMD EPYC).", "HSE06 bands of the doped cell in VASP (128 atoms): 8,359 s on 32 vCPUs (AMD EPYC).", "HSE06 bands of the undoped cell in VASP (128 atoms): 10,121 s on 32 vCPUs (AMD EPYC)."]}